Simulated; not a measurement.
{"formula": "Cr2(SO4)3", "space_group": "R-3", "property": "an error bar on a formation energy", "method": {"name": "BEEF-vdW's ensemble, starting from the crystal as relaxed in r²SCAN+U (U = 1 eV on Cr)", "program": "VASP 6.6.1", "settings": {"compare": "elements"}, "run_in": "BEEF-vdW", "as_run": ["Energies in BEEF-vdW, by VASP. Each spread is one standard deviation over its ensemble of functionals, with the structures and densities held.", "The crystal was relaxed again in BEEF-vdW, from its ground state's magnetic order, and its volume grew by 3.4%."], "by_quantity": ["formation energy: BEEF-vdW, with its ensemble's spread"], "in_general": "The crystal, its elements and competing phases are relaxed in BEEF-vdW, which has an ensemble of variants (Wellendorff et al., 2012). All variants are GGAs with the same dispersion, so their spread misses shared errors. Of our 124 nonmagnetic compounds, 65% had a measured enthalpy within one spread. BEEF-vdW's formation enthalpies averaged 0.18 eV per atom too shallow for insulators, 0.12 for carbides, nitrides and borides, and about right for intermetallics. VASP gives the energies, their parts, forces and stresses, and ASE makes the ensemble's members from the parts. Our own scripts step the structures to their minima, take differences between phases, and work out the members' spread and shares."}, "notes": ["Energies in BEEF-vdW, by VASP. Each spread is one standard deviation over its ensemble of functionals, with the structures and densities held.", "It wasn't set against any competing phase.", "BEEF-vdW is run without the Hubbard U that the ground state had on Cr, so a partly filled shell's gap may shrink or close.", "All the ensemble's functionals are GGAs, so its spread leaves out what a U or exact exchange would do to d or f electrons with moments. Our 124 test compounds had no moments."], "structure": {"cell": {"a": 8.139, "c": 22.098}, "sites": [["Cr", "6c", 0, 0, 0.1439], ["Cr", "6c", 0, 0, 0.3484], ["S", "18f", 0.0023, 0.2907, 0.7493], ["O", "18f", 0.0086, 0.8022, 0.1926], ["O", "18f", 0.0373, 0.2071, 0.0889], ["O", "18f", 0.0865, 0.2268, 0.7018], ["O", "18f", 0.0869, 0.2293, 0.4]], "relaxed_in": "r²SCAN+U (U = 1 eV on Cr)", "starting_structure": "a measured one from the Crystallography Open Database"}, "values": {"formation_energy_in_BEEF-vdW_in_eV_per_atom": -1.466, "spread_of_the_formation_energy_over_BEEF-vdW's_ensemble_in_eV_per_atom": 0.156}, "notes_on_the_results": {"notes": ["The crystal was relaxed again in BEEF-vdW, from its ground state's magnetic order, and its volume grew by 3.4%.", "Formation energy: −1.466 eV per atom, with a spread of 0.156, from antiferromagnetic bcc Cr (space group Im-3m), orthorhombic S₈ (space group Fddd) and O₂ molecules."], "on_the_method": {"uncertainty_of_the_calculation": {"formation energy": "0.16 eV per atom"}}}, "run_times": {"this_calculation": ["VASP, BEEF-vdW single point, 2 runs (34 atoms, spin-polarised): 1.9 min (16 k-points, light settings) and 9.0 min (4×4×4 k-mesh) on 32 vCPUs (AMD EPYC).", "The learned potential PET-OMat, finite-difference Hessian to precondition DFT's relaxation (34 atoms): 10 s on 4 vCPUs (AMD EPYC).", "VASP, BEEF-vdW relaxation (34 atoms, 16 k-points, spin-polarised, 4 steps): 8.8 min on 32 vCPUs (AMD EPYC).", "VASP, BEEF-vdW single point with its error ensemble, 2 runs: 2.8 min (32 atoms, 32 k-points) and 8.7 min (34 atoms, 4×4×4 k-mesh, spin-polarised) on 32 vCPUs (AMD EPYC).", "VASP, BEEF-vdW single point with its error ensemble, 2 runs (2 atoms, spin-polarised): 37 s (4,394 k-points) and 4.4 min (1 k-point) on 16 vCPUs (AMD EPYC).", "Together these used 18 vCPU-hours."]}}